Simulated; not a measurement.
{"formula": "V6Ga2P", "space_group": "P-62m", "property": "relaxed structure and formation energy", "method": {"name": "r²SCAN", "program": "dft", "known_error": "On magnetic metals in our tests, it missed measured formation enthalpies by 0.08 eV per atom and volumes by 2% on average. Its competing phases and elements may have used any of our builds. Put on one zero, their energies agreed within 0.13 meV per atom in nine of ten, but about one magnetic run in fifty ended in another state."}, "notes": ["A learned potential took the relaxation's first steps, and DFT finished it. No distortion of lower symmetry was looked for, except any that an order of spins or orbitals brings, so the crystal may be unstable against one.", "The hull is built from a list of measured and predicted phases of these elements, in the same method. Most of those were relaxed by a learned potential and then loosely by DFT, which in a few left the potential's cell as it was.", "In our tests the cohesive energies of 22 transition metals missed by 0.4 eV per atom on average, and a compound carries its elements' errors in proportion.", "The states at the Fermi level are averaged over about 0.1 eV.", "A label such as V1 counts that element's sites, in the structure's order.", "Our list of phases has no other structure of this formula, so none was compared.", "r²SCAN can give a metal moments that are too large, or that the real one lacks, and can choose the wrong order."], "caution": "Some of these results are doubtful; see the notes after them.", "values": {"formation_energy_eV_per_atom": -0.474, "energy_above_hull_meV_per_atom": 15, "cohesive_energy_eV_per_atom": 4.6, "band_gap_eV": 0.0, "states_at_fermi_level_per_eV_per_atom": 0.57, "unenhanced_sommerfeld_coefficient_mJ_per_K2_per_mol_of_atoms": 1.35, "density_g_per_cm3": 6.36, "volume_Å3_per_atom": 13.8, "magnetic_order": "antiferromagnetic", "kind_of_order_is_decided_in_this_method": true, "net_moment_μB_per_formula_unit": 0.0, "dimensions_of_bonding": 3, "is_polar": false, "nearest_neighbours_Å": {"V–P": 2.33, "V–Ga": 2.57}, "neighbours": {"V1": "2 P at 2.33 Å (84° apart), 2 Ga at 2.57 Å and 10 V at 2.71 to 3.13 Å", "V2": "1 P at 2.49 Å, 4 Ga at 2.66 Å and 8 V (4 at 2.71, 2 at 3.00 and 2 at 3.13 Å)", "Ga": "9 V (3 at 2.57 and 6 at 2.66 Å) and 2 Ga at 3.13 Å", "P": "9 V (6 at 2.33 and 3 at 2.49 Å) [PV₉ tricapped trigonal prism]"}, "lowest_mixture_of_other_formulas": [{"formula": "V3P", "space_group": "P4_2/n", "share_of_atoms": 0.444, "formation_energy_eV_per_atom": -0.735, "structure_is_from": "the Materials Project"}, {"formula": "VGa", "space_group": "P4/mmm", "share_of_atoms": 0.333, "formation_energy_eV_per_atom": -0.301, "structure_is_by_analogy": true}, {"formula": "V3Ga", "space_group": "Fm-3m", "share_of_atoms": 0.222, "formation_energy_eV_per_atom": -0.278, "structure_is_from": "our own calculations"}], "energy_above_that_mixture_meV_per_atom": 15}, "structure": {"cell": {"a": 6.772, "c": 3.128}, "sites": [["V", "3f", 0.2543, 0, 0], ["V", "3g", 0.6324, 0, 0.5], ["Ga", "2c", "1/3", "2/3", 0], ["P", "1b", 0, 0, 0.5]], "relaxed_in": "r²SCAN", "before_relaxation": {"source": "a guess, made by putting other elements into another crystal's structure, and relaxing or resizing it with learned potentials", "space_group": "P-62m", "cell": {"a": 6.741, "c": 3.098}, "sites": [["V", "3f", 0.2539, 0, 0], ["V", "3g", 0.6291, 0, 0.5], ["Ga", "2c", "1/3", "2/3", 0], ["P", "1b", 0, 0, 0.5]]}}, "notes_on_the_results": {"notes": ["The formation energy is relative to bcc V, α-Ga and black P (measured enthalpies usually start from red P or else from white P, which lies higher).", "The relaxed crystal is itself among the listed phases, one built by analogy with a form of Ti₆Ga₂P.", "In its magnetic order, a distortion strains the crystal by up to 0.3% and shifts atoms by up to 0.02 Å, which is averaged out in the structure that is given."]}, "run_times": {"relaxation_and_ground_state": ["The learned potential PET-OMat, first guess at the structure, which DFT may not use (9 atoms): 8 s on 4 vCPUs (AMD EPYC).", "r²SCAN single point, 7 runs (9 atoms, spin-polarised): from 64 s to 2.7 min (both of those: 128 k-points) on 4 vCPUs (AMD EPYC), summing to 13 min.", "r²SCAN relaxation, 2 runs (9 atoms, 432 k-points): 28 s (6 steps) and 31 s (7 steps) on 4 vCPUs (AMD EPYC).", "r²SCAN relaxation, 2 runs (spin-polarised): 19 s (9 atoms, 432 k-points, 6 steps) and 47 s (18 atoms, 144 k-points, 8 steps) on 16 vCPUs (AMD EPYC).", "r²SCAN single point, 14 runs (9 atoms): from 10 s (324 k-points, light settings) to 55 s (1,024 k-points, spin-polarised) on 4 vCPUs (AMD EPYC), summing to 7.0 min.", "r²SCAN single point, 10 runs (spin-polarised): from 14 s (18 atoms, 162 k-points, light settings) to 47 s (18 atoms, 512 k-points) on 16 vCPUs (AMD EPYC), summing to 3.5 min.", "r²SCAN single point with band energies (18 atoms, 512 k-points, bands at 170 k-points, spin-polarised): 74 s on 16 vCPUs (AMD EPYC).", "Together these used 3.0 vCPU-hours."]}}